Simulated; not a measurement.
{"formula": "Pt7In", "space_group": "Fm-3m", "property": "optical response and colour of a metal", "method": {"name": "r²SCAN", "program": "dft", "known_error": "In our tests on 21 metals, its reflectance near 633 nm missed the measured one by 4 percentage points in the median, but by 19 to 28 in copper, TiN and AuAl₂, and in an earlier test by 38 in VN."}, "notes": ["The spectrum is that of independent particles, without local fields or spin–orbit coupling. The free electrons' damping isn't calculated, but taken as 0.1 eV. The transitions between bands are smeared by 0.1 eV, and their lifetimes, which would smooth peaks and dips, are left out.", "A reflectance is a flat surface's at normal incidence, and the colour is that of its mirror reflection in daylight. They and ε are means over polarisations. The film is free-standing and has that mean ε, and the sunlight is AM1.5G. The sphere is far smaller than the wavelength, and a value for a range is a mean over photon energy.", "The lowest plasmon is taken as the first energy at which ε₁ rises through zero with an ε₂ under 2, or under 5 if that zero is sharp."], "values": {"unscreened_plasma_energy_of_free_electrons_eV": 5.85, "lowest_plasmon_eV": null, "interband_onset_eV": null, "reflectance_percent": {"450 nm": 61, "550 nm": 67, "633 nm": 72, "650 nm": 73}, "permittivity_at_633_nm": {"ε1": -15, "ε2": 16}, "interband_ε2": {"0.5 eV": 166, "0.75 eV": 57, "1 eV": 47, "1.25 eV": 38, "1.5 eV": 25, "2 eV": 16, "3 eV": 10, "5 eV": 5.3}, "plasmonic_quality_−ε1/ε2_at_633_nm": 0.9, "colour_CIELAB": {"L*": 86, "a*": 1, "b*": 5, "C*": 5}, "sunlight_absorbed_by_an_opaque_piece_percent": 25, "daylight_through_a_10_nm_film_percent": 25, "absorption_of_a_small_sphere_in_water_um2_per_um3": {"400 to 700 nm": 17, "700 to 1350 nm": 2.5}, "mean_interband_ε2_from_800_to_2500_nm": 53}, "structure": {"cell": {"a": 7.953}, "sites": [["Pt", "4a", 0, 0, 0], ["Pt", "24d", 0, 0.25, 0.25], ["In", "4b", 0.5, 0.5, 0.5]], "relaxed_in": "r²SCAN", "starting_structure": "a calculated one from the Alexandria database"}, "ground_state": {"method": "r²SCAN", "program": "dft", "energy_above_hull_meV_per_atom": 1, "magnetic_order": "none"}, "notes_on_the_results": {"notes": ["The mean ε₁ first rises through zero at 5.43 eV, but with an ε₂ of 5.0 that is too damped to count as a plasmon. With such a loss a zero counts only if its width is under a fifth of its energy, and this one's width is 3.11 eV. The mean ε has no plasmon up to 24 eV.", "Up to 8 eV, the mean ε₂ of the transitions between bands has a local peak of 6.7 at 6.8 eV. It is already over 1 at 0.3 eV, the lowest energy that is looked at, so no onset is given.", "Between 0.5 and 5 eV, a small sphere of it in water absorbs with its most prominent peak at 4.72 eV, where its cross-section for each volume is 82 μm² per μm³ and ε is −1.8 + 5.6i. The sphere's plasmon needs ε₁ near −3.5 and a small ε₂."]}, "run_times": {"this_property": ["r²SCAN single point with independent-particle optics (8 atoms, 8×8×8 k-mesh, 74 empty bands): 5.9 min on 4 vCPUs (Intel Xeon)."]}}